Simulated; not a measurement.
{"formula": "C6H6Br3N", "space_group": "P2_1/m", "property": "band gap", "method": {"name": "HSE06, without phonons or spin–orbit coupling, but for the values that name the coupling", "program": "dft", "known_error": "In our tests on crystals of molecules or rare-gas atoms, HSE06's gap was 2 to 4.6 eV narrower than our G₀W₀'s and 3.8 narrower than one measured band gap, though 0.3 above one edge of absorption."}, "notes": ["Coordinates of k are in the reciprocal axes of the conventional cell."], "values": {"band_gap_eV": 4.52, "gap_type": "direct", "valence_top_at": "zone-boundary point k = (0.5, 0, 0)", "conduction_bottom_at": "zone-boundary point k = (0.5, 0, 0)", "least_direct_gap_eV": 4.52, "band_gap_with_spin_orbit_eV": 4.51}, "structure": {"cell": {"a": 8.303, "b": 6.491, "c": 8.462, "beta": 106.76}, "sites": [["C", "2e", 0.0025, 0.25, 0.4815], ["C", "2e", 0.065, 0.25, 0.6521], ["C", "2e", 0.1129, 0.25, 0.3854], ["C", "2e", 0.2377, 0.25, 0.7258], ["C", "2e", 0.2848, 0.25, 0.4617], ["C", "2e", 0.3497, 0.25, 0.6322], ["H", "2e", 0.0628, 0.25, 0.2522], ["H", "2e", 0.4346, 0.25, 0.9435], ["H", "2e", 0.484, 0.25, 0.6919], ["H", "2e", 0.868, 0.25, 0.422], ["H", "4f", 0.2653, 0.1181, 0.9529], ["N", "2e", 0.3026, 0.25, 0.9045], ["Br", "2e", 0.4371, 0.25, 0.3321], ["Br", "2e", 0.7054, 0.25, 0.0603], ["Br", "2e", 0.9184, 0.25, 0.787]], "relaxed_in": "r²SCAN+rVV10", "starting_structure": "a measured one from the Crystallography Open Database"}, "ground_state": {"method": "r²SCAN+rVV10", "program": "dft", "energy_above_hull_meV_per_atom": 183, "band_gap_eV": 3.78, "magnetic_order": "none"}, "notes_on_the_results": {"notes": ["The gap with spin–orbit coupling is HSE06's, less the 0.01 eV that the coupling takes from the gap in r²SCAN on this structure."]}, "run_times": {"this_property": ["HSE06 single point with band energies (32 atoms, 18 k-points, bands at 6 k-points): 13 s on 16 vCPUs (AMD EPYC).", "r²SCAN single point (32 atoms, 24 k-points): 18 s on 4 vCPUs (Intel Xeon).", "r²SCAN single point (32 atoms, 90 k-points): 6 s on 16 vCPUs (AMD EPYC).", "r²SCAN single point with band energies, 2 runs (32 atoms, 24 k-points): 10 s (bands at 17 k-points) and 13 s (bands at 76 k-points) on 16 vCPUs.", "r²SCAN+SOC single point with band energies (32 atoms, 24 k-points, with a search for the band edges over many further k-points): 13 s on 16 vCPUs (AMD EPYC).", "Together these used 16 vCPU-minutes.", "Of these, the runs added for a study of the band edges with spin–orbit coupling (methods run: r²SCAN, r²SCAN+SOC) used 12 vCPU-minutes.", "A calculation may also rest on runs that weren't added for it."]}}